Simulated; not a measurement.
{"formula": "Ag2RuF6", "space_group": "P4/mnc", "property": "Mössbauer parameters", "of": {"nucleus": "99Ru"}, "method": {"name": "r²SCAN", "program": "dft", "known_error": "In our tests its isomer shifts missed 11 measured ones by 0.06 mm/s on average, of a range of 1.9."}, "notes": ["The parameters are for atoms at rest. Velocities are for the γ ray of 89.4 keV. The coupling is eQVzz, for the excited level's tabulated quadrupole moment Q of +231 mb (Stone, IAEA, INDC(NDS)-0833, 2021).", "The hyperfine field rests on the calculated magnetic order, leaves out its orbital and dipolar parts, which can be as large, and isn't given as a value. In our tests on two oxides, with parallel spins, it was 0.9 and 2.9 times the measured one.", "The isomer shift is against Ru metal, from the density at the nucleus by a straight line that is fitted to the measured shifts of 11 sites. Four of those are complex ions, which we calculated in salts of our own choice. We haven't compared this nucleus's calculated couplings with measured ones.", "The gradients are those of the magnetic state, whose order, uneven filling of the orbitals or slight distortion can give a site a gradient or an asymmetry that the structure's symmetry forbids.", "The gradient at Ru depends on how its open d shell is filled, which spin–orbit coupling, left out here, can change. In our tests on four salts of Fe with nearly degenerate d orbitals, the splittings were mostly 1.6 to 3 times too large.", "The remaining notes are on the crystal's structure and ground state.", "r²SCAN can choose the wrong magnetic order, or give one to a crystal that really has none."], "caution": "The crystal's structure or ground state is in some doubt; see the notes after the results.", "values": {"sites": {"Ru": {"isomer_shift_mm_per_s": -0.34, "quadrupole_coupling_mm_per_s": 1.44, "Vzz_1e21_V_per_m2": 18.6, "asymmetry": 0, "Vzz_axis": "along c (towards a neighbouring F)", "contact_hyperfine_field_T": null}}}, "structure": {"cell": {"a": 5.857, "c": 7.698}, "sites": [["Ag", "4d", 0, 0.5, 0.25], ["Ru", "2a", 0, 0, 0], ["F", "4e", 0, 0, 0.244], ["F", "8h", 0.1482, 0.2989, 0]], "relaxed_in": "r²SCAN", "starting_structure": "a calculated one from the Alexandria database"}, "ground_state": {"method": "r²SCAN", "program": "dft", "energy_above_hull_meV_per_atom": 32, "magnetic_order": "antiferromagnetic"}, "notes_on_the_results": {"notes": ["At Ru the calculation gives a contact hyperfine field of size 41.1 T.", "By Löwdin's projections, Ru's d orbitals hold 5.90 electrons, and dxy + dx²−y² − (dxz + dyz)/2 − dz² is +0.68, with z along the axis of Vzz. These counts move charge from anions to cations, so they compare only between sites with like neighbours, and to about 0.03 electron. A positive imbalance makes Vzz more positive, but uneven p orbitals, which aren't counted, often outweigh it.", "The remaining notes are on the crystal's structure and ground state.", "The crystal lies 32 meV per atom above another structure of this formula, one from OQMD in space group P4_2/mnm.", "Without a U, the gap in r²SCAN of a compound with moments on an open d shell can be several times too narrow.", "The ground state leaves out spin–orbit coupling, which is strong on Ru, and can change or remove the moments, and with them the order and any gap."]}, "run_times": {"this_property": ["r²SCAN single point with electric field gradients (18 atoms, 150 k-points, spin-polarised): 14 s on 16 vCPUs (AMD EPYC).", "r²SCAN single point (18 atoms, 150 k-points, spin-polarised): 24 s on 16 vCPUs (AMD EPYC).", "Together these used 10 vCPU-minutes."]}}